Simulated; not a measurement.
{"subject": "Diffusion of P along the coincidence interface of Rh(111) with TiN(001)", "series": ["Solutes and the host's own atoms diffusing along the coincidence interface of Rh(111) with TiN(001), in which the moving element changes", "Diffusion of P along interfaces of Rh (fcc), in which the liner or cap changes"], "method": "Plane-wave PAW r²SCAN, at a cutoff of 510 eV, with no spin–orbit coupling, zero-point energy, tunnelling or entropy. The periodic cell has 184 sites and one defect, 9.7 Å from its images. Its size is fixed, as are the atoms at its second interface, 13.3 Å away through the Rh and 8.7 Å on the other side. The perfect crystal's cell has 108 sites, and meshes that are about as dense. A learned potential proposed the defect's forms and the hops between them, some of several atoms at once, from 4.5 Å into the Rh, where heights are negative, to 1.0 Å beyond the interface. The guest wasn't tried on the sites of the TiN or inside that, where it may lie lower. An optimiser of ours then relaxed on r²SCAN's forces the forms that might be lowest, and the forms and saddles of the lowest routes, aiming at 0.03 eV/Å, on 4 k-points and with a Gaussian smearing of 0.25 eV. Those runs had no spin. It passed by those of the host's hops that the potential, corrected by the case's DFT results, put about 0.3 eV or more under their route's top. For some lesser hop it found only a path that stays under the route's top, and no saddle. Hops in which atoms pass from site to site in a ring round the cell were left out. Each relaxed hop was traced from end to end, in steps that move no atom by more than about 1 Å, so a short one may have no points but its ends and its top. No frequencies were calculated. Each energy is a single point on 25 k-points, with a search for lower electronic states, extrapolated from a smearing of 0.15 eV. There the program solves a few k-points and interpolates to the rest, and the search's trials take a coarser mesh. The other methods are such single points on r²SCAN's deciding structures, on 25 k-points, scaled to their own volume of Rh: PBEsol (480 eV, lengths × 0.9943) and RPBE (480 eV, lengths × 1.0142). Lengths, charges and moments are r²SCAN's. A route is a chain of hops that carries P on without end, at least partly along the named direction, and its migration barrier is its highest point over that defect's lowest form. A guest and its vacancy or extra atom travel together, within about half the cell's width, so routes on which they part are left out. Each activation energy counts from the lowest state in its own cell, so where the interface binds the mover it can have a higher one than the crystal and still carry more. An activation energy adds the cost of forming that defect from the lowest state of P in the same cell, with the host's atoms taken from or given to the perfect crystal.", "known_errors": "In random cases without a gap, a second search, twice as hard and on another potential, changed the easiest direction's value by 0.03 eV on average (2% of the mean value), and by over 0.1 eV in 4 of 32, and the other direction's by 0.02 eV on average (1% of the mean value), and by over 0.1 eV in 3 of 32. In tests, mostly of metals' grain boundaries, a new search in a cell of about twice the area changed the easiest direction's value by 0.15 eV on average (8% of the mean value), and by over 0.1 eV in 7 of 12, and the other direction's by 0.13 eV on average (6% of the mean value), and by over 0.1 eV in 3 of 11. One ordered boundary or interface at 0 K isn't a real one, which is more disordered and has many routes.", "lab_check": "This sort missed its lab check, of activation energies along wires' interfaces. Differences between liners or caps were off by 0.39 eV, or 128% of their measured size. Real liners and caps are often amorphous, and ours are crystals.", "clean_interface": {"method": "r²SCAN", "surface_cells_of_wire_and_partner": [16, 11], "angle_between_their_shortest_lattice_vectors_deg": 4.3, "wire_strain_percent": 0, "partner_principal_strains_percent": [2.4, -0.8], "wire_thickness_A": 13.3, "partner_thickness_A": 8.7, "wire_atoms_in_a_full_layer": 16, "wire_atoms_added_at_the_interface": 0, "wires_outer_layers": [{"atoms": 16, "spacing_from_the_partners_first_layer_A": 2.33}], "pairs_across_the_interface": {"Rh-N": {"shortest_A": 2.12, "within_2.56_A": {"pairs_per_nm2": 5.0, "mean_A": 2.19}}, "Rh-Ti": {"shortest_A": 2.45, "within_3.62_A": {"pairs_per_nm2": 45.0, "mean_A": 2.95}}}, "work_of_separation_J_m2": 2.17, "work_of_parting_one_layer_within_the_wire_J_m2": 3.82, "found_by": "learned potentials' searches over translations and the number of the wire's atoms, with the lowest forms relaxed in r²SCAN. The orientation and termination were chosen, and the interface was kept sharp."}, "in_the_perfect_crystal": [{"defect": "P on a site", "searched": {"PET-MAD": {"starts": 5, "forms": 1}, "r²SCAN": {"forms": 1}}, "forms": [{"form": "A", "P": {"neighbours_A": {"Rh": [2.61, 2.62, 2.63, 2.64, 2.65, 2.67, 2.67, 2.68, 2.68, 2.7, 2.71, 2.71]}, "next_atom_beyond_those_A": 3.76, "Voronoi_volume_A3": 13.4, "from_the_nearest_Rh_site_A": 0.06, "Bader_charge_e": -0.1}, "over_the_lowest_form_eV": {"r²SCAN": 0.0}}], "lowest_form_over_the_lowest_state_of_P_here_eV": {"r²SCAN": 0.0, "PBEsol": 0.0, "RPBE": 0.0}}, {"defect": "P in place of Rh, with one Rh vacancy", "searched": {"PET-MAD": {"starts": 20, "forms": 6, "paths": 21}, "r²SCAN": {"forms": 1, "paths": 2, "further_tops_looked_at": 1}}, "forms": [{"form": "A", "P": {"neighbours_A": {"Rh": [2.26, 2.26, 2.27, 2.27]}, "next_atom_beyond_those_A": 3.0, "Voronoi_volume_A3": 16.0, "from_the_nearest_Rh_site_A": 1.33, "Bader_charge_e": 0.22}, "emptiest_Rh_site_before_it_was_emptied": {"neighbours_A": {"Rh": [2.69, 2.69, 2.69, 2.69, 2.69, 2.69, 2.69, 2.69, 2.69, 2.69, 2.69, 2.69]}, "next_atom_beyond_those_A": 3.8, "Voronoi_volume_A3": 13.7}, "nearest_atom_to_that_site_now_A": 1.35, "P_to_that_A": 1.35, "over_the_lowest_form_eV": {"r²SCAN": 0.0}}], "lowest_form_over_the_lowest_state_of_P_here_eV": {"r²SCAN": 1.33, "PBEsol": 1.72, "RPBE": 1.25}, "main_hops": [{"hop": 1, "between_forms": ["A", "A"], "atoms_that_move_A": [["Rh", 2.58], ["Rh", 2.58], ["P", 1.9]], "P_at_the_top": {"neighbours_A": {"Rh": [2.22, 2.33, 2.33, 2.41, 2.41, 2.62, 2.67, 2.68]}, "next_atom_beyond_those_A": 2.91, "Voronoi_volume_A3": 12.1, "Bader_charge_e": 0.1}, "top_over_its_two_ends_eV": {"r²SCAN": [0.75, 0.75]}, "top_over_the_lowest_form_eV": {"r²SCAN": 0.75}}], "lowest_route_in_any_direction": {"hops_in_a_repeat": 2, "repeat_A": 3.8, "highest_hop": 1, "migration_barrier_eV": {"r²SCAN": 0.75, "PBEsol": 0.79, "RPBE": 0.65}}}, {"defect": "P as an interstitial, or on a site beside an interstitial Rh atom", "searched": {"PET-MAD": {"starts": 41, "forms": 2, "paths": 21}, "r²SCAN": {"forms": 2, "paths": 3}}, "forms": [{"form": "A", "P": {"neighbours_A": {"Rh": [2.15, 2.15, 2.15, 2.15, 2.15, 2.15]}, "next_atom_beyond_those_A": 3.33, "Voronoi_volume_A3": 9.9, "from_the_nearest_Rh_site_A": 1.9, "Bader_charge_e": 0.57}, "over_the_lowest_form_eV": {"r²SCAN": 0.0}}, {"form": "B", "P": {"neighbours_A": {"Rh": [2.06, 2.06, 2.06, 2.06]}, "next_atom_beyond_those_A": 3.16, "Voronoi_volume_A3": 11.9, "from_the_nearest_Rh_site_A": 1.64, "Bader_charge_e": 0.93}, "over_the_lowest_form_eV": {"r²SCAN": 2.03}}], "lowest_form_over_the_lowest_state_of_P_here_eV": {"r²SCAN": 1.03, "PBEsol": 1.43, "RPBE": 0.8}, "main_hops": [{"hop": 1, "between_forms": ["A", "B"], "atoms_that_move_A": [["P", 1.64]], "P_at_the_top": {"neighbours_A": {"Rh": [2.03, 2.03, 2.03, 2.19]}, "next_atom_beyond_those_A": 2.81, "Voronoi_volume_A3": 11.4, "Bader_charge_e": 0.9}, "top_over_its_two_ends_eV": {"r²SCAN": [2.13, 0.11]}, "top_over_the_lowest_form_eV": {"r²SCAN": 2.13}}], "lowest_route_in_any_direction": {"hops_in_a_repeat": 2, "repeat_A": 2.69, "highest_hop": 1, "migration_barrier_eV": {"r²SCAN": 2.13, "PBEsol": 2.21, "RPBE": 1.97}}}], "at_the_interface": [{"defect": "P on a site", "searched": {"PET-MAD": {"starts": 48, "forms": 33}, "r²SCAN": {"forms": 3}}, "forms": [{"form": "A", "P": {"height_A": -1.64, "neighbours_A": {"Rh": [2.32, 2.36, 2.37, 2.39, 2.45, 2.56, 2.71, 2.87, 2.96], "Ti": [2.83]}, "next_atom_beyond_those_A": 3.31, "Voronoi_volume_A3": 12.7, "from_the_nearest_Rh_site_A": 0.38, "Bader_charge_e": -0.12}, "over_the_lowest_form_eV": {"r²SCAN": 0.0}}, {"form": "B", "P": {"height_A": -1.65, "neighbours_A": {"Rh": [2.31, 2.39, 2.4, 2.4, 2.46, 2.49, 2.69, 2.9, 3.0], "Ti": [2.8]}, "next_atom_beyond_those_A": 3.34, "Voronoi_volume_A3": 12.8, "from_the_nearest_Rh_site_A": 0.41, "Bader_charge_e": -0.17}, "over_the_lowest_form_eV": {"r²SCAN": 0.01}}], "lowest_form_over_the_lowest_state_of_P_here_eV": {"r²SCAN": 0.0, "PBEsol": 0.0, "RPBE": 0.0}}, {"defect": "P in place of Rh, with one Rh vacancy", "searched": {"PET-MAD": {"starts": 320, "forms": 311, "paths": 287}, "r²SCAN": {"forms": 30, "paths": 20, "further_tops_looked_at": 13}}, "forms": [{"form": "A", "P": {"height_A": -1.64, "neighbours_A": {"Rh": [2.26, 2.29, 2.33, 2.39, 2.41, 2.46, 2.61, 2.88], "Ti": [2.81]}, "next_atom_beyond_those_A": 3.33, "Voronoi_volume_A3": 12.1, "from_the_nearest_Rh_site_A": 0.45, "Bader_charge_e": -0.05}, "emptiest_Rh_site_before_it_was_emptied": {"height_A": -1.32, "neighbours_A": {"Ti": [2.48, 3.29], "Rh": [2.62, 2.63, 2.66, 2.66, 2.67, 2.68, 2.68, 2.68, 2.69], "N": [2.99, 3.14]}, "next_atom_beyond_those_A": 3.67, "Voronoi_volume_A3": 13.8}, "nearest_atom_to_that_site_now_A": 1.98, "P_to_that_A": 2.76, "host_atoms_well_off_their_sites": 1, "over_the_lowest_form_eV": {"r²SCAN": 0.0}}, {"form": "B", "P": {"height_A": -1.65, "neighbours_A": {"Rh": [2.29, 2.33, 2.35, 2.38, 2.38, 2.43, 2.6, 2.77], "Ti": [2.89]}, "next_atom_beyond_those_A": 3.34, "Voronoi_volume_A3": 12.1, "from_the_nearest_Rh_site_A": 0.35, "Bader_charge_e": -0.05}, "emptiest_Rh_site_before_it_was_emptied": {"height_A": -1.31, "neighbours_A": {"Ti": [2.56, 2.96], "Rh": [2.61, 2.63, 2.64, 2.67, 2.67, 2.67, 2.68, 2.68, 2.7], "N": [3.01, 3.05]}, "next_atom_beyond_those_A": 3.73, "Voronoi_volume_A3": 13.7}, "nearest_atom_to_that_site_now_A": 1.83, "P_to_that_A": 2.65, "host_atoms_well_off_their_sites": 2, "over_the_lowest_form_eV": {"r²SCAN": 0.04}}, {"form": "C", "P": {"height_A": -1.65, "neighbours_A": {"Rh": [2.29, 2.35, 2.37, 2.37, 2.47, 2.48, 2.68], "Ti": [2.7]}, "next_atom_beyond_those_A": 3.03, "Voronoi_volume_A3": 13.0, "from_the_nearest_Rh_site_A": 0.42, "Bader_charge_e": -0.15}, "emptiest_Rh_site_before_it_was_emptied": {"height_A": -1.27, "neighbours_A": {"Ti": [2.6, 2.96], "Rh": [2.62, 2.63, 2.65, 2.67, 2.68, 2.68, 2.69, 2.71, 2.72], "N": [2.83, 3.16]}, "next_atom_beyond_those_A": 3.7, "Voronoi_volume_A3": 13.8}, "nearest_atom_to_that_site_now_A": 2.2, "P_to_that_A": 2.86, "over_the_lowest_form_eV": {"r²SCAN": 0.81}}, {"form": "D", "P": {"height_A": -1.64, "neighbours_A": {"Rh": [2.28, 2.32, 2.38, 2.43, 2.46, 2.47]}, "next_atom_beyond_those_A": 2.84, "Voronoi_volume_A3": 13.5, "from_the_nearest_Rh_site_A": 0.47, "Bader_charge_e": -0.07}, "emptiest_Rh_site_before_it_was_emptied": {"height_A": -1.32, "neighbours_A": {"Ti": [2.48, 3.29], "Rh": [2.62, 2.63, 2.66, 2.66, 2.67, 2.68, 2.68, 2.68, 2.69], "N": [2.99, 3.14]}, "next_atom_beyond_those_A": 3.67, "Voronoi_volume_A3": 13.8}, "nearest_atom_to_that_site_now_A": 2.26, "P_to_that_A": 2.43, "over_the_lowest_form_eV": {"r²SCAN": 0.95}}], "lowest_form_over_the_lowest_state_of_P_here_eV": {"r²SCAN": 0.19, "PBEsol": 0.25, "RPBE": 0.16}, "main_hops": [{"hop": 1, "between_forms": ["one that isn't listed", "one that isn't listed"], "atoms_that_move_A": [["Rh", 2.38]], "Rh_at_the_top": {"height_A": -1.23, "neighbours_A": {"P": [2.2], "Ti": [2.39], "Rh": [2.6, 2.69, 2.74, 2.8]}, "next_atom_beyond_those_A": 2.99, "Voronoi_volume_A3": 16.8, "Bader_charge_e": -0.3}, "top_over_the_lowest_form_eV": {"r²SCAN": 1.41}}, {"hop": 2, "between_forms": ["C", "D"], "atoms_that_move_A": [["P", 2.57]], "P_at_the_top": {"height_A": -1.65, "neighbours_A": {"Rh": [2.17, 2.18, 2.25]}, "next_atom_beyond_those_A": 2.51, "Voronoi_volume_A3": 15.0, "Bader_charge_e": 0.13}, "top_over_its_two_ends_eV": {"r²SCAN": [0.61, 0.47]}, "top_over_the_lowest_form_eV": {"r²SCAN": 1.42}}], "lowest_route_along_[-101]": {"hops_in_a_repeat": 20, "repeat_A": {"[-101]": 2.69, "[1-21]": 9.31}, "highest_hop": 2, "migration_barrier_eV": {"r²SCAN": 1.42, "PBEsol": 1.73, "RPBE": 1.35}}, "lowest_route_along_[1-21]": {"hops_in_a_repeat": 20, "repeat_A": {"[-101]": 2.69, "[1-21]": 9.31}, "highest_hop": 2, "migration_barrier_eV": {"r²SCAN": 1.42, "PBEsol": 1.73, "RPBE": 1.35}}}, {"defect": "P as an interstitial, or on a site beside an interstitial Rh atom", "searched": {"PET-MAD": {"starts": 348, "forms": 74, "paths": 1020}, "r²SCAN": {"forms": 16, "paths": 8, "further_tops_looked_at": 43}}, "forms": [{"form": "A", "P": {"height_A": -2.04, "neighbours_A": {"Rh": [2.15, 2.18, 2.19, 2.22, 2.22, 2.24]}, "next_atom_beyond_those_A": 3.09, "Voronoi_volume_A3": 10.6, "from_the_nearest_Rh_site_A": 1.79, "Bader_charge_e": 0.36}, "over_the_lowest_form_eV": {"r²SCAN": 0.0}}, {"form": "B", "P": {"height_A": -2.06, "neighbours_A": {"Rh": [2.15, 2.18, 2.19, 2.22, 2.23, 2.23]}, "next_atom_beyond_those_A": 3.03, "Voronoi_volume_A3": 10.6, "from_the_nearest_Rh_site_A": 1.67, "Bader_charge_e": 0.36}, "over_the_lowest_form_eV": {"r²SCAN": 0.06}}, {"form": "C", "P": {"height_A": -2.07, "neighbours_A": {"Rh": [2.16, 2.17, 2.17, 2.19, 2.27, 2.29]}, "next_atom_beyond_those_A": 2.87, "Voronoi_volume_A3": 10.6, "from_the_nearest_Rh_site_A": 1.52, "Bader_charge_e": 0.35}, "host_atoms_well_off_their_sites": 1, "over_the_lowest_form_eV": {"r²SCAN": 0.72}}, {"form": "D", "P": {"height_A": -2.13, "neighbours_A": {"Rh": [2.15, 2.16, 2.17, 2.17, 2.26, 2.28]}, "next_atom_beyond_those_A": 2.97, "Voronoi_volume_A3": 10.5, "from_the_nearest_Rh_site_A": 1.45, "Bader_charge_e": 0.4}, "host_atoms_well_off_their_sites": 1, "over_the_lowest_form_eV": {"r²SCAN": 0.99}}], "lowest_form_over_the_lowest_state_of_P_here_eV": {"r²SCAN": 0.67, "PBEsol": 0.98, "RPBE": 0.46}, "main_hops": [{"hop": 1, "between_forms": ["D", "one that isn't listed"], "atoms_that_move_A": [["P", 2.58], ["Rh", 0.8]], "P_at_the_top": {"height_A": -2.08, "neighbours_A": {"Rh": [2.11, 2.12, 2.28, 2.28, 2.4, 2.47]}, "next_atom_beyond_those_A": 2.77, "Voronoi_volume_A3": 11.3, "Bader_charge_e": 0.24}, "top_over_the_lowest_form_eV": {"r²SCAN": 1.48}}, {"hop": 2, "between_forms": ["D", "C"], "atoms_that_move_A": [["P", 2.76]], "P_at_the_top": {"height_A": -2.18, "neighbours_A": {"Rh": [2.09, 2.1, 2.17, 2.36, 2.4, 2.46, 2.65]}, "next_atom_beyond_those_A": 2.95, "Voronoi_volume_A3": 11.0, "Bader_charge_e": 0.3}, "top_over_its_two_ends_eV": {"r²SCAN": [0.51, 0.78]}, "top_over_the_lowest_form_eV": {"r²SCAN": 1.5}}, {"hop": 3, "between_forms": ["C", "one that isn't listed"], "atoms_that_move_A": [["P", 2.97]], "P_at_the_top": {"height_A": -1.88, "neighbours_A": {"Rh": [2.09, 2.14, 2.22, 2.34, 2.36, 2.51]}, "next_atom_beyond_those_A": 2.79, "Voronoi_volume_A3": 11.4, "Bader_charge_e": 0.25}, "top_over_the_lowest_form_eV": {"r²SCAN": 1.54}}], "lowest_route_along_[-101]": {"hops_in_a_repeat": 4, "repeat_A": {"[-101]": 2.69, "[1-21]": 9.31}, "highest_hop": 3, "migration_barrier_eV": {"r²SCAN": 1.54, "PBEsol": 1.49, "RPBE": 1.36}}, "lowest_route_along_[1-21]": {"hops_in_a_repeat": 4, "repeat_A": {"[-101]": 2.69, "[1-21]": 9.31}, "highest_hop": 3, "migration_barrier_eV": {"r²SCAN": 1.54, "PBEsol": 1.49, "RPBE": 1.36}}}], "result": {"in the perfect crystal": {"carried_in_r²SCAN_by": "P in place of Rh, with one Rh vacancy", "activation_energy_eV": {"r²SCAN": 2.07, "PBEsol": 2.51, "RPBE": 1.9}}, "along [-101]": {"carried_in_r²SCAN_by": "P in place of Rh, with one Rh vacancy", "activation_energy_eV": {"r²SCAN": 1.62, "PBEsol": 1.98, "RPBE": 1.52}}, "along [1-21]": {"carried_in_r²SCAN_by": "P in place of Rh, with one Rh vacancy", "activation_energy_eV": {"r²SCAN": 1.62, "PBEsol": 1.98, "RPBE": 1.52}}, "segregation_energy_eV_negative_if_bound": {"r²SCAN": -0.99, "PBEsol": -1.16, "RPBE": -1.03}, "easiest_top_over_the_lowest_state_in_the_perfect_crystal_eV": {"r²SCAN": 0.63, "PBEsol": 0.82, "RPBE": 0.49}, "easiest_direction_less_the_perfect_crystal_eV": {"r²SCAN": -0.46, "PBEsol": -0.53, "RPBE": -0.38}, "agreement": "The methods agree on the sign. In r²SCAN, PBEsol and RPBE the activation energy is lower along the interface. They span 0.15 eV, or 28% of the largest.", "with_the_segregation_energy_counted": {"about": "That difference plus the segregation energy is the change in the activation energy of the flux of P, while it's dilute and in equilibrium with the perfect crystal. A strongly bound one soon fills its sites, and then gains less.", "easiest_direction_less_the_perfect_crystal_eV": {"r²SCAN": -1.45, "PBEsol": -1.69, "RPBE": -1.41}, "agreement": "The methods agree on the sign. In r²SCAN, PBEsol and RPBE that flux has a lower activation energy along the interface. They span 0.28 eV, or 17% of the largest."}, "log10_rates": {"about": "The common logarithm of (kT/h) exp(−E/kT), per second, with that activation energy as E. The prefactor is assumed, and entropies and correlation are left out, so it may be off by a few powers of ten.", "at_100_C": {"easiest direction": {"r²SCAN": -9.0, "PBEsol": -13.9, "RPBE": -7.6, "spread": 6.3}, "perfect crystal": {"r²SCAN": -15.1, "PBEsol": -21.0, "RPBE": -12.8, "spread": 8.2}}, "at_400_C": {"easiest direction": {"r²SCAN": 1.0, "PBEsol": -1.7, "RPBE": 1.8, "spread": 3.5}, "perfect crystal": {"r²SCAN": -2.4, "PBEsol": -5.6, "RPBE": -1.1, "spread": 4.5}}}}, "structures": {"of": "P in place of Rh, with one Rh vacancy, at the interface, relaxed in r²SCAN", "cell_A": [[-2.6874, 9.3093, 0.0], [-10.7495, 0.0, 0.0], [0.4083, 1.3822, 21.9983]], "interface_at_z_A": 11.0, "symbols": "Ti N Ti N Ti N Ti N Ti N Ti N Ti N Ti N Ti N Ti N Ti N Rh Rh Rh Rh Rh Rh Rh Rh Rh Rh Rh Rh Rh Rh Rh Rh Ti N Ti N Ti N Ti N Ti N Ti N Ti N Ti N Ti N Ti N Ti N Ti N Ti N Ti N Ti N Ti N Ti N Ti N Ti N Ti N Ti N Ti N Ti N Ti N Ti N Ti N Ti N Ti N Ti N Ti N Ti N Ti N Ti N Rh Rh Rh Rh Rh Rh Rh Rh Rh Rh Rh Rh Rh Rh Rh Rh Rh Rh Rh Rh Rh Rh Rh Rh Rh Rh Rh Rh Rh Rh Rh Rh Rh Rh Rh Rh Rh Rh Rh Rh Rh Rh Rh Rh Rh Rh Rh Rh Rh Rh Rh Rh Rh Rh Rh Rh Rh Rh Rh Rh Rh Rh Rh Rh Rh Rh Rh Rh Rh Rh Rh Rh Rh Rh Rh Rh Rh Rh P", "lowest_form_A": [[7.89, -3.77, 18.52], [9.98, -4.24, 18.52], [10.33, -2.04, 18.58], [1.68, -2.5, 18.47], [9.61, -6.38, 18.53], [11.68, -6.76, 18.55], [12.03, -4.56, 18.64], [3.41, -5.01, 18.53], [3.79, -2.94, 18.59], [5.83, -3.29, 18.49], [8.59, 0.44, 18.55], [10.68, 0.02, 18.56], [3.0, -7.14, 18.62], [5.12, -7.55, 18.54], [5.5, -5.48, 18.55], [7.53, -5.84, 18.49], [2.09, -0.39, 18.62], [4.13, -0.77, 18.51], [7.22, -7.97, 18.54], [6.56, 0.89, 18.38], [6.18, -1.16, 18.54], [8.28, -1.7, 18.51], [5.76, -7.29, 20.66], [4.38, -4.93, 20.77], [3.11, -2.59, 20.96], [1.81, -0.27, 21.0], [8.55, -7.26, 20.82], [7.18, -5.03, 20.66], [5.83, -2.7, 20.61], [4.49, -0.32, 20.63], [11.23, -7.2, 20.64], [9.87, -4.83, 20.61], [8.54, -2.48, 20.64], [7.21, -0.22, 20.82], [3.15, -7.24, 21.02], [12.56, -4.92, 21.0], [11.26, -2.58, 20.88], [9.95, -0.22, 20.7], [1.69, -2.49, 12.09], [3.78, -2.92, 12.19], [4.15, -0.8, 12.1], [6.24, -1.22, 12.18], [3.41, -5.01, 12.1], [5.49, -5.44, 12.2], [5.86, -3.35, 12.14], [7.94, -3.76, 12.28], [8.32, -1.72, 11.83], [10.36, -2.06, 12.25], [5.11, -7.56, 12.13], [7.19, -7.98, 12.19], [7.57, -5.86, 12.12], [9.64, -6.3, 12.28], [10.01, -4.18, 12.04], [12.09, -4.59, 12.32], [9.29, -8.37, 12.13], [8.66, 0.47, 12.18], [11.73, -6.63, 12.09], [3.06, -7.16, 12.16], [10.72, 0.06, 12.15], [2.09, -0.4, 12.19], [3.77, -2.92, 14.3], [5.85, -3.33, 14.26], [6.24, -1.22, 14.26], [8.29, -1.64, 14.24], [5.47, -5.45, 14.31], [7.56, -5.86, 14.27], [7.92, -3.73, 14.29], [10.01, -4.18, 14.29], [10.35, -2.06, 14.29], [1.69, -2.48, 14.27], [7.18, -7.99, 14.29], [6.58, 0.9, 14.22], [9.65, -6.27, 14.29], [11.72, -6.71, 14.26], [12.08, -4.58, 14.31], [3.4, -5.03, 14.27], [8.66, 0.45, 14.27], [10.73, 0.05, 14.27], [3.03, -7.14, 14.32], [5.11, -7.57, 14.25], [2.06, -0.39, 14.3], [4.14, -0.8, 14.24], [5.83, -3.31, 16.39], [7.92, -3.76, 16.43], [8.29, -1.67, 16.41], [10.36, -2.07, 16.45], [7.55, -5.86, 16.38], [9.63, -6.3, 16.43], [10.0, -4.2, 16.43], [12.07, -4.61, 16.47], [1.68, -2.49, 16.43], [3.76, -2.9, 16.43], [6.58, 0.89, 16.34], [8.65, 0.46, 16.41], [11.71, -6.73, 16.41], [3.03, -7.15, 16.45], [3.39, -5.03, 16.42], [5.47, -5.45, 16.43], [10.72, 0.04, 16.41], [2.05, -0.37, 16.44], [5.1, -7.57, 16.4], [7.18, -7.98, 16.41], [4.12, -0.78, 16.38], [6.21, -1.22, 16.4], [4.01, -0.13, 0.96], [5.36, -7.11, 0.97], [4.04, -4.77, 1.07], [2.71, -2.42, 1.14], [6.72, -0.1, 1.0], [8.06, -7.09, 0.98], [6.72, -4.79, 0.92], [5.36, -2.47, 0.94], [9.4, -0.12, 1.06], [10.73, -7.09, 1.03], [9.4, -4.74, 0.98], [8.07, -2.42, 0.98], [1.37, -0.1, 1.17], [2.71, -7.1, 1.18], [12.11, -4.77, 1.17], [10.76, -2.45, 1.11], [5.36, -0.91, 3.19], [6.7, -7.89, 3.2], [5.37, -5.56, 3.21], [4.04, -3.22, 3.26], [8.03, -0.89, 3.21], [9.37, -7.88, 3.19], [8.03, -5.56, 3.17], [6.7, -3.23, 3.15], [10.74, -0.9, 3.27], [12.07, -7.88, 3.26], [10.71, -5.55, 3.23], [9.37, -3.22, 3.21], [2.7, -0.89, 3.31], [4.04, -7.88, 3.34], [2.7, -5.55, 3.31], [1.35, -3.22, 3.29], [6.67, -1.7, 5.37], [8.01, -8.68, 5.42], [6.67, -6.35, 5.41], [5.35, -4.01, 5.46], [9.37, -1.68, 5.41], [10.71, -8.68, 5.42], [9.36, -6.36, 5.38], [8.01, -4.02, 5.38], [1.33, -1.66, 5.49], [2.66, -8.66, 5.48], [12.06, -6.34, 5.42], [10.72, -4.01, 5.39], [4.02, -1.68, 5.52], [5.36, -8.66, 5.56], [4.03, -6.33, 5.52], [2.68, -3.99, 5.49], [8.0, -2.44, 7.55], [6.67, -0.18, 7.6], [7.98, -7.14, 7.59], [6.68, -4.83, 7.6], [10.7, -2.46, 7.56], [9.35, -0.15, 7.64], [10.73, -7.16, 7.62], [9.37, -4.79, 7.5], [2.66, -2.43, 7.73], [1.26, -0.09, 7.77], [2.62, -7.1, 7.64], [12.04, -4.79, 7.56], [5.35, -2.46, 7.73], [3.96, -0.16, 7.81], [5.32, -7.12, 7.84], [4.04, -4.76, 7.72], [9.35, -3.31, 9.69], [8.59, 0.96, 10.13], [8.12, -5.61, 9.72], [11.94, -3.26, 9.78], [10.43, -1.02, 9.85], [10.75, -5.58, 9.76], [3.99, -3.06, 10.1], [2.37, -0.73, 10.12], [3.45, -7.83, 10.08], [2.6, -5.44, 9.74], [6.79, -3.33, 9.76], [5.97, -0.88, 10.13], [6.91, -8.01, 10.1], [5.34, -5.6, 10.09], [9.18, -7.96, 9.36]], "top_of_the_easiest_route_A": [[7.89, -3.77, 18.52], [9.98, -4.24, 18.52], [10.33, -2.04, 18.58], [1.68, -2.5, 18.47], [9.61, -6.38, 18.53], [11.68, -6.76, 18.55], [12.03, -4.56, 18.64], [3.41, -5.01, 18.53], [3.79, -2.94, 18.59], [5.83, -3.29, 18.49], [8.59, 0.44, 18.55], [10.68, 0.02, 18.56], [3.0, -7.14, 18.62], [5.12, -7.55, 18.54], [5.5, -5.48, 18.55], [7.53, -5.84, 18.49], [2.09, -0.39, 18.62], [4.13, -0.77, 18.51], [7.22, -7.97, 18.54], [6.56, 0.89, 18.38], [6.18, -1.16, 18.54], [8.28, -1.7, 18.51], [5.76, -7.29, 20.66], [4.38, -4.93, 20.77], [3.11, -2.59, 20.96], [1.81, -0.27, 21.0], [8.55, -7.26, 20.82], [7.18, -5.03, 20.66], [5.83, -2.7, 20.61], [4.49, -0.32, 20.63], [11.23, -7.2, 20.64], [9.87, -4.83, 20.61], [8.54, -2.48, 20.64], [7.21, -0.22, 20.82], [3.15, -7.24, 21.02], [12.56, -4.92, 21.0], [11.26, -2.58, 20.88], [9.95, -0.22, 20.7], [1.66, -2.49, 12.07], [3.76, -2.94, 12.19], [4.12, -0.79, 12.1], [6.25, -1.24, 12.16], [3.37, -5.03, 12.1], [5.48, -5.46, 12.2], [5.86, -3.35, 12.14], [7.93, -3.77, 12.29], [8.32, -1.75, 11.8], [10.34, -2.08, 12.29], [5.1, -7.57, 12.11], [7.17, -7.99, 12.18], [7.58, -5.9, 12.08], [9.65, -6.31, 12.31], [10.0, -4.21, 12.05], [12.06, -4.63, 12.32], [9.34, -8.47, 12.19], [8.65, 0.46, 12.28], [11.68, -6.66, 11.82], [3.01, -7.18, 12.14], [10.65, 0.07, 12.19], [2.07, -0.41, 12.19], [3.75, -2.93, 14.29], [5.84, -3.35, 14.26], [6.23, -1.24, 14.28], [8.28, -1.66, 14.28], [5.46, -5.47, 14.3], [7.55, -5.88, 14.26], [7.92, -3.76, 14.29], [10.0, -4.2, 14.3], [10.34, -2.08, 14.29], [1.68, -2.5, 14.27], [7.17, -7.99, 14.28], [6.57, 0.88, 14.26], [9.66, -6.31, 14.29], [11.71, -6.73, 14.31], [12.07, -4.62, 14.3], [3.39, -5.04, 14.27], [8.65, 0.45, 14.31], [10.72, 0.04, 14.29], [3.0, -7.15, 14.31], [5.09, -7.58, 14.25], [2.04, -0.4, 14.29], [4.13, -0.81, 14.24], [5.83, -3.31, 16.38], [7.91, -3.77, 16.43], [8.28, -1.68, 16.42], [10.35, -2.08, 16.46], [7.54, -5.87, 16.39], [9.62, -6.31, 16.44], [10.0, -4.21, 16.44], [12.07, -4.62, 16.47], [1.68, -2.5, 16.43], [3.76, -2.91, 16.43], [6.57, 0.87, 16.35], [8.65, 0.45, 16.44], [11.7, -6.73, 16.44], [3.02, -7.15, 16.45], [3.39, -5.04, 16.42], [5.46, -5.45, 16.42], [10.72, 0.04, 16.41], [2.05, -0.38, 16.44], [5.1, -7.58, 16.4], [7.17, -7.99, 16.41], [4.12, -0.78, 16.38], [6.2, -1.23, 16.41], [4.03, -0.11, 0.96], [5.39, -7.09, 0.97], [4.07, -4.75, 1.05], [2.73, -2.4, 1.12], [6.74, -0.08, 0.99], [8.08, -7.07, 0.97], [6.74, -4.77, 0.91], [5.38, -2.44, 0.94], [9.41, -0.1, 1.06], [10.74, -7.07, 1.03], [9.41, -4.72, 0.97], [8.09, -2.4, 0.98], [1.39, -0.08, 1.15], [2.74, -7.08, 1.16], [12.13, -4.75, 1.16], [10.77, -2.43, 1.1], [5.38, -0.88, 3.19], [6.74, -7.86, 3.2], [5.4, -5.52, 3.22], [4.07, -3.19, 3.25], [8.05, -0.87, 3.19], [9.39, -7.86, 3.18], [8.06, -5.53, 3.16], [6.72, -3.2, 3.15], [10.77, -0.87, 3.25], [12.1, -7.85, 3.24], [10.74, -5.52, 3.22], [9.39, -3.2, 3.18], [2.73, -0.86, 3.29], [4.09, -7.84, 3.3], [2.73, -5.51, 3.29], [1.37, -3.18, 3.28], [6.7, -1.62, 5.42], [8.05, -8.63, 5.44], [6.71, -6.31, 5.43], [5.38, -3.96, 5.45], [9.39, -1.68, 5.34], [10.74, -8.63, 5.36], [9.39, -6.32, 5.37], [8.04, -3.98, 5.36], [1.37, -1.62, 5.47], [2.72, -8.6, 5.4], [12.1, -6.3, 5.4], [10.75, -3.97, 5.37], [4.05, -1.63, 5.51], [5.4, -8.62, 5.54], [4.07, -6.28, 5.48], [2.72, -3.94, 5.46], [8.04, -2.43, 7.53], [6.74, -0.1, 7.65], [8.04, -7.09, 7.6], [6.71, -4.77, 7.59], [10.73, -2.42, 7.54], [9.45, -0.13, 7.44], [10.79, -7.07, 7.57], [9.39, -4.76, 7.48], [2.69, -2.37, 7.72], [1.33, -0.05, 7.73], [2.71, -7.04, 7.6], [12.09, -4.72, 7.53], [5.37, -2.41, 7.73], [4.05, -0.09, 7.83], [5.38, -7.08, 7.85], [4.07, -4.72, 7.71], [9.34, -3.25, 9.67], [9.46, -7.76, 9.8], [8.1, -5.51, 9.73], [11.96, -3.15, 9.75], [10.3, -0.88, 9.84], [10.76, -5.44, 9.7], [3.97, -3.06, 10.1], [2.36, -0.71, 10.11], [3.5, -7.76, 10.08], [2.57, -5.4, 9.73], [6.76, -3.26, 9.75], [5.75, -0.93, 10.11], [6.81, -7.92, 10.07], [5.31, -5.55, 10.09], [8.64, 0.56, 9.35]]}, "run_times": ["search for forms and paths on the learned potential PET-MAD, 36 runs (107 to 185 atoms): 2 to 3,651 s each on 8 vCPUs (AMD EPYC, Intel Xeon).", "search for forms and paths on the learned potential PET-MAD, 2 runs (183 to 185 atoms): 6,158 to 13,673 s each on 16 vCPUs (AMD EPYC).", "force constants on the learned potential PET-MAD, from which DFT's optimiser starts, 23 runs (183 to 185 atoms): 89 to 366 s each on 8 vCPUs (AMD EPYC, Intel Xeon).", "r²SCAN relaxations of forms, paths and saddles in the DFT code, 34 runs (183 to 185 atoms): 17 to 228 s each on one H100.", "r²SCAN single point, with a search for lower electronic states, in the DFT code, 22 runs (107 to 185 atoms): 36 to 68 s each on one H100.", "PBEsol stresses of the perfect crystal, for its lattice, in the DFT code (1 atoms): 6 s on 16 vCPUs (AMD EPYC).", "PBEsol single point, with a search for lower electronic states, in the DFT code, 15 runs (107 to 185 atoms): 21 to 51 s each on one H100.", "RPBE stresses of the perfect crystal, for its lattice, in the DFT code (1 atoms): 5 s on 16 vCPUs (AMD EPYC).", "RPBE single point, with a search for lower electronic states, in the DFT code, 15 runs (107 to 185 atoms): 23 to 39 s each on one H100.", "r²SCAN single point, with a search for lower electronic states, in the DFT code (184 atoms): 64 s on one H200.", "PBEsol single point, with a search for lower electronic states, in the DFT code, 2 runs (108 to 184 atoms): 21 to 29 s each on one H200.", "RPBE single point, with a search for lower electronic states, in the DFT code, 2 runs (108 to 184 atoms): 22 to 34 s each on one H200.", "r²SCAN relaxations of forms, paths and saddles in the DFT code, 11 runs (107 to 109 atoms): 195 to 2,168 s each on 8 vCPUs (AMD EPYC, Intel Xeon)."]}